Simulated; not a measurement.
{"formula": "Ca2MgScS4", "space_group": "P2/m", "property": "Bader charges", "method": {"name": "r²SCAN, with Bader's analysis of the density", "program": "our DFT code", "known_error": "In our tests on over 100 crystals, our DFT code's and VASP's mean charges of an element differed by 0.01 e in the median, and by about 0.3 e at most, in perchlorates, where our DFT code's match a calculation with all the electrons."}, "notes": ["A Bader charge is not an oxidation state: in a salt it's usually smaller, and in an alloy it also counts how the atoms share the space.", "Our own script averages the atoms' charges, and gives any maximum of the density on a bond between two like atoms of a non-metal or metalloid to those atoms.", "Electrons between the atoms, as in an electride, count as an atom's unless the density has a maximum there."], "values": {"mean_charges_e": {"Ca": 1.45, "Mg": 1.71, "Sc": 1.73, "S": -1.59}, "mean_basin_volumes_Å3": {"Ca": 12.9, "Mg": 5.8, "Sc": 11.0, "S": 29.5}}, "structure": {"cell": {"a": 6.668, "b": 3.822, "c": 6.687, "beta": 109.42}, "sites": [["Ca", "1a", 0, 0, 0], ["Ca", "1e", 0.5, 0.5, 0], ["Mg", "1f", 0, 0.5, 0.5], ["Sc", "1g", 0.5, 0, 0.5], ["S", "2m", 0.242, 0, 0.7271], ["S", "2n", 0.2564, 0.5, 0.2697]], "relaxed_in": "r²SCAN", "starting_structure": "a calculated one from the Alexandria database"}, "ground_state": {"method": "r²SCAN", "program": "our DFT code", "energy_above_hull_meV_per_atom": 59, "magnetic_order": "none"}, "run_times": {"this_property": ["Our DFT code, r²SCAN single point with Bader charges (8 atoms, 560 k-points): 10 s on 16 vCPUs (AMD EPYC)."]}}